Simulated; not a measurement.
{"formula": "ScAlO3", "space_group": "P2_1/m", "property": "Seebeck coefficient against doping and temperature", "of": {"carriers": "electrons"}, "method": {"name": "Boltzmann equation at a constant relaxation time, on r²SCAN's bands with spin–orbit coupling", "program": "The DFT code and BoltzTraP2 26.3.1", "known_error": "In our only tests with gaps over 1 eV in r²SCAN, on three oxides and TiCoSb, whose gaps reach 2.2 eV, it fell short of all 14 measured coefficients, typically by a third."}, "notes": ["BoltzTraP2 interpolated the bands from 328 k-points that symmetry leaves distinct, and misses further points near the edges by about 1 meV.", "Each mass is that of one parabolic band with as many electrons and the same conductivity or Seebeck coefficient.", "The values without an axis are for grains of all orientations side by side. In so low a symmetry the axes are the conductivity's principal ones, which are found anew at each doping and temperature.", "While one sign of carrier conducts, the coefficient depends on how the relaxation time changes with energy, and not on its length. The second set of values has scattering in proportion to the density of states, which in doped crystals missed measurements by more, nearly always falling short, and sometimes had the wrong sign.", "Doping only moves the Fermi level in the static crystal's bands, which is crude at 10²¹ per cm³. Phonon drag and polarons are left out, and whether the crystal can be so doped or so heated isn't calculated.", "The remaining notes are on the crystal's structure and ground state.", "The gap in r²SCAN is typically 20 to 30% too narrow, by our tests."], "caution": "Some of these results are doubtful; see the notes after them.", "structure": {"cell": {"a": 5.157, "b": 3.236, "c": 7.434, "beta": 107.38}, "sites": [["Sc", "2e", 0.0477, 0.25, 0.3257], ["Al", "2e", 0.475, 0.25, 0.8347], ["O", "2e", 0.1943, 0.25, 0.6122], ["O", "2e", 0.6507, 0.25, 0.1063], ["O", "2e", 0.7651, 0.25, 0.7575]], "relaxed_in": "r²SCAN", "starting_structure": "a calculated one from the Alexandria database"}, "values": {"net_doping_per_cm3": [1e+18, 1e+19, 1e+20, 1e+21], "seebeck_coefficient_microvolt_per_K": {"300 K": [-664, -466, -271, -102], "600 K": [-749, -550, -353, -166], "900 K": [-801, -603, -405, -214]}, "seebeck_coefficient_with_scattering_by_density_of_states_microvolt_per_K": {"300 K": [-610, -412, -218, -60], "600 K": [-698, -499, -303, -120], "900 K": [-748, -550, -353, -162]}, "seebeck_coefficient_by_axis_microvolt_per_K": {"best conducting": {"300 K": [-673, -475, -281, -115], "600 K": [-761, -563, -366, -177], "900 K": [-810, -612, -414, -221]}, "second": {"300 K": [-636, -438, -241, -51], "600 K": [-699, -500, -302, -108], "900 K": [-752, -553, -356, -166]}, "third": {"300 K": [-644, -445, -247, -50], "600 K": [-697, -499, -300, -102], "900 K": [-755, -557, -359, -172]}}, "conductivity_over_relaxation_time_1e18_per_ohm_m_s": {"300 K": [0.0092, 0.092, 0.91, 7.6], "600 K": [0.0071, 0.071, 0.7, 6.3], "900 K": [0.0057, 0.057, 0.57, 5.2]}, "conductivity_over_relaxation_time_by_axis_1e18_per_ohm_m_s": {"best conducting": {"300 K": [0.02, 0.2, 2.0, 18], "600 K": [0.017, 0.17, 1.7, 16], "900 K": [0.014, 0.14, 1.4, 14]}, "second": {"300 K": [0.0048, 0.047, 0.46, 2.8], "600 K": [0.0027, 0.027, 0.26, 1.8], "900 K": [0.0017, 0.017, 0.16, 1.3]}, "third": {"300 K": [0.0028, 0.028, 0.27, 1.8], "600 K": [0.0016, 0.016, 0.15, 1.1], "900 K": [0.001, 0.0099, 0.097, 0.77]}}, "fermi_level_above_the_conduction_band_bottom_eV": {"300 K": [-0.14, -0.08, -0.02, 0.07], "600 K": [-0.34, -0.22, -0.1, 0.04], "900 K": [-0.56, -0.38, -0.2, 0.0]}, "conductivity_mass_in_electron_masses": {"300 K": [3.1, 3.1, 3.1, 3.7], "600 K": [3.9, 4.0, 4.0, 4.5], "900 K": [4.9, 4.9, 5.0, 5.4]}, "seebeck_mass_in_electron_masses": {"300 K": [3.7, 3.7, 3.7, 3.7], "600 K": [3.6, 3.6, 3.6, 3.5], "900 K": [3.6, 3.6, 3.6, 3.6]}, "highest_power_factor_over_relaxation_time_1e10_W_per_m_K2_s": {"300 K": 9.0, "600 K": 17, "900 K": 24}, "doping_at_that_power_factor_per_cm3": {"300 K": 4e+20, "600 K": 9e+20, "900 K": 1e+21}, "seebeck_coefficient_at_that_power_factor_microvolt_per_K": {"300 K": -155, "600 K": -172, "900 K": -214}, "gap_of_these_bands_eV": 5.43}, "ground_state": {"method": "r²SCAN", "program": "dft", "energy_above_hull_meV_per_atom": 31, "magnetic_order": "none"}, "notes_on_the_results": {"notes": ["The bands have a gap of 5.43 eV, against a gap of 5.43 eV without spin–orbit coupling.", "Within 0.3 eV of their bottom, the conduction bands have minima at Γ (one valley) and at the zone-boundary point k = (0, 0, 0.5) (one valley, 0.19 eV higher). Here k is in the reciprocal axes of the conventional cell. Valleys with a barrier of under 15 meV between them count as one.", "The highest power factor is sought among the dopings of 10¹⁷ to 10²¹ per cm³ that give the coefficient the carriers' own sign, and leave the Fermi level within 0.5 eV of the gap. At 900 K it is still rising at one of those limits.", "The remaining notes are on the crystal's structure and ground state.", "Another structure of this formula, a measured one (COD 1544886) in space group Pnma, lies 17 meV per atom below the crystal."]}, "run_times": {"this_property": ["r²SCAN+SOC single point with band energies, 2 runs (10 atoms, 80 k-points): 13 s (bands at 98 k-points) and 17 s (bands at 270 k-points) on 16 vCPUs (AMD EPYC).", "BoltzTraP2, band interpolation and Boltzmann transport (10 atoms, 13 bands, 328 irreducible k-points): 7 s on 4 vCPUs (AMD EPYC).", "BoltzTraP2, band interpolation and search for valleys (10 atoms, 13 bands, 328 irreducible k-points): 2 s on 4 vCPUs (AMD EPYC).", "Together these used 8.6 vCPU-minutes."]}}